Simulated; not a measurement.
{"formula": "NbO(AsO4)", "space_group": "P4/n", "property": "lattice thermal conductivity", "of": {"temperature_K": 300}, "method": {"name": "the phonons' Boltzmann equation with three-phonon, four-phonon and isotope scattering, and wave-like tunnelling between branches, on forces from r²SCAN", "program": "The DFT code, phono3py 4.13 and FourPhonon 1.3, with our own scripts for the force constants", "known_error": "In our test of r²SCAN near 300 K on 44 crystals that are bonded in three dimensions, it lay typically 13% above single crystals' measured values and 50% above polycrystals', and one in ten was off by a factor of 2."}, "notes": ["The crystal is taken as perfectly ordered, and any mixing of its elements on one kind of site, as in a solid solution, would usually lower the conductivity, and greatly if their masses differ widely.", "The conductivity is a mean over directions, for the perfect lattice as it is at 0 K, whether or not that survives to this temperature.", "The force constants were fitted to the forces in 100 randomly displaced supercells, with Born charges found by perturbation theory with r²SCAN.", "The strongest bonds set the cubic forces' share, which says little of a loosely held atom.", "The carriers' medians are weighted by the heat that each mode carries, and that of the free path needn't be the product of the other two. These medians follow whichever modes still carry the heat, so more scattering can raise them.", "Branches are counted from the lowest at each wavevector.", "The phonons' mesh has 539 wavevectors, and a listed mode's share of the heat is that of all its equivalent wavevectors together. The modes nearest Γ also stand for the longer waves that the mesh misses, so their shares, and those of the lowest frequencies, depend on the mesh.", "Tunnelling between branches is in the conductivity, and is left out of the shares of the heat and of the medians.", "An element's sites are numbered in the order in which the structure lists them.", "Wavevectors q are in the reciprocal axes of the conventional cell.", "The remaining notes are on the crystal's structure and ground state.", "In a wide-gap oxide of Ti, V, Nb, Ta, Mo or W, the gap in r²SCAN is typically 0 to 15% below the measured edge of absorption, by our tests."], "structure": {"origin_choice": 2, "cell": {"a": 6.569, "c": 4.083}, "sites": [["Nb", "2c", 0.25, 0.25, 0.2932], ["As", "2a", 0.25, 0.75, 0], ["O", "2c", 0.25, 0.25, 0.7257], ["O", "8g", 0.0464, 0.6974, 0.7675]], "relaxed_in": "r²SCAN", "starting_structure": "a calculated one, made by putting other elements into a structure from the Materials Project or the Crystallography Open Database and relaxing it with the learned potential PET-OMat"}, "values": {"conductivity_W_per_m_K": 9.1, "conductivity_by_axis_W_per_m_K": {"a": 11, "b": 11, "c": 5.8}, "isotopically_pure_conductivity_W_per_m_K": 9.2, "conductivity_in_100_nm_grains_W_per_m_K": 6.0, "conductivity_by_axis_within_one_100_nm_grain_W_per_m_K": {"a": 7.1, "b": 7.1, "c": 4.0}, "frequency_below_which_heat_is_carried_in_100_nm_grains_cm-1": {"50%": 97, "90%": 284}, "percent_of_heat_by_the_lowest_three_branches_in_100_nm_grains": 55, "lattice_thermal_diffusivity_mm2_per_s": 3.9, "isochoric_heat_capacity_MJ_per_m3_K": 2.36, "heat_carriers": {"median_free_path_nm": 35, "median_speed_km_per_s": 3.1, "median_lifetime_ps": 12, "percent_of_heat_capacity_that_carries_half_the_heat": 1.6}, "frequency_below_which_heat_is_carried_cm-1": {"50%": 72, "90%": 226}, "percent_of_heat_by_frequency_cm-1": {"0 to 50": 29, "50 to 100": 37, "100 to 150": 16, "150 to 200": 6, "200 to 250": 3, "250 to 300": 3, "300 to 350": 2, "over 350": 4}, "percent_of_heat_by_branch": {"1": 24, "2": 27, "3": 17, "4": 7, "5": 4, "6": 2, "7 to 42": 18}, "modes_that_carry_the_most_heat": [{"branch": 2, "at": "q = (1/7, 0, 0)", "equivalent_wavevectors": 4, "frequency_cm-1": 24, "speed_km_per_s": 3.2, "lifetime_ps": 130, "percent_of_heat": 4.9}, {"branch": 1, "at": "q = (1/7, 0, 0)", "equivalent_wavevectors": 4, "frequency_cm-1": 24, "speed_km_per_s": 3.3, "lifetime_ps": 110, "percent_of_heat": 4.3}, {"branch": 3, "at": "q = (1/7, 0, 0)", "equivalent_wavevectors": 4, "frequency_cm-1": 43, "speed_km_per_s": 5.5, "lifetime_ps": 31, "percent_of_heat": 3.3}, {"branch": 1, "at": "q = (1/7, 0, 1/11)", "equivalent_wavevectors": 8, "frequency_cm-1": 33, "speed_km_per_s": 3.1, "lifetime_ps": 50, "percent_of_heat": 2.9}, {"branch": 2, "at": "q = (1/7, 1/7, 0)", "equivalent_wavevectors": 4, "frequency_cm-1": 45, "speed_km_per_s": 4.1, "lifetime_ps": 48, "percent_of_heat": 2.5}, {"branch": 2, "at": "q = (1/7, 1/7, 1/11)", "equivalent_wavevectors": 8, "frequency_cm-1": 51, "speed_km_per_s": 3.8, "lifetime_ps": 31, "percent_of_heat": 2.4}, {"branch": 3, "at": "q = (1/7, 0, 1/11)", "equivalent_wavevectors": 8, "frequency_cm-1": 53, "speed_km_per_s": 4.8, "lifetime_ps": 13, "percent_of_heat": 1.9}, {"branch": 2, "at": "q = (1/7, 0, 1/11)", "equivalent_wavevectors": 8, "frequency_cm-1": 37, "speed_km_per_s": 3.6, "lifetime_ps": 22, "percent_of_heat": 1.8}], "heat_capacity_weighted_anharmonic_linewidth_percent_of_frequency": 1.3, "cubic_forces_at_classical_thermal_displacements_percent_of_harmonic": 14, "four_phonon_percent_of_heat_carrying_phonons_scattering": 6, "tunnelling_percent_of_conductivity": 3}, "ground_state": {"method": "r²SCAN", "program": "dft", "energy_above_hull_meV_per_atom": 0, "magnetic_order": "none"}, "notes_on_the_results": {"notes": ["The conductivity would be 7% higher without four-phonon scattering, and 1% lower in the relaxation-time approximation.", "Our own correction for the longest sound waves, which phono3py's mesh samples poorly, gives 12% of the conductivity.", "The grains' walls are taken to scatter every phonon. The conductivity in grains includes 0.28 W/(m K) of tunnelling, which was calculated again with the walls' scattering added to the modes' widths. The values by axis within one grain include tunnelling.", "Tunnelling isn't calculated again for the mean values without four-phonon scattering and with one isotope of each element, but is held at 0.28 W/(m K).", "By the fitted force constants, the lowest optical mode at Γ is 96 cm⁻¹, moving the atoms mostly perpendicular to c, with 51% of its kinetic energy on Nb, 28% on As and 21% on O (12% on O2); and the lowest mode of the waves that double the cell, at Z, is 65 cm⁻¹, moving the atoms mostly perpendicular to c, with 37% of its kinetic energy on As, 32% on O (29% on O2) and 30% on Nb. A mode can be low because its atoms are heavy, so these shares needn't show which atom is held most loosely.", "A separate calculation of its harmonic spectrum, by frozen waves, found no imaginary mode at its own wavevectors."]}, "run_times": {"this_property": ["Drawing of randomly displaced supercells: 3 s on 4 vCPUs (AMD EPYC).", "r²SCAN single point, 84 runs: from 10 s to 70 s (both of those: 70 atoms, 4 k-points) on 4 vCPUs, summing to 34 min.", "r²SCAN single point, 20 runs: from 6 s (56 atoms, 2×2×2 k-mesh) to 42 s (70 atoms, 2×2×2 k-mesh) on 16 vCPUs, summing to 3.9 min.", "r²SCAN DFPT permittivity and Born charges with their ground state (14 atoms, 48 k-points, further k-points of its own for the field's response): 22 s on 4 vCPUs (AMD EPYC 9R45).", "phono3py and FourPhonon, phonon Boltzmann transport with three-phonon scattering and randomly sampled four-phonon processes, after a fit of force constants to given forces (14 atoms, 539 three-phonon q-points): 4.3 min on 16 vCPUs (AMD EPYC).", "Together these used 4.5 vCPU-hours."]}}